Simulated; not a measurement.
{"formula": "NiCu2Al4", "space_group": "I4/mmm", "property": "optical response and colour of a metal", "method": {"name": "r²SCAN", "program": "dft", "known_error": "In our tests on 21 metals, its reflectance near 633 nm missed the measured one by 4 percentage points in the median, but by 19 to 28 in copper, TiN and AuAl₂, and in an earlier test by 38 in VN."}, "notes": ["The spectrum is that of independent particles, without local fields or spin–orbit coupling. The free electrons' damping isn't calculated, but taken as 0.1 eV. The transitions between bands are smeared by 0.1 eV, and their lifetimes, which would smooth peaks and dips, are left out.", "A reflectance is a flat surface's at normal incidence, and the colour is that of its mirror reflection in daylight. They and ε are means over polarisations. The film is free-standing and has that mean ε, and the sunlight is AM1.5G. The sphere is far smaller than the wavelength, and a value for a range is a mean over photon energy.", "r²SCAN puts the filled d bands of Cu too high, so any transitions from them begin too low, in a true metal by some tenths of an eV.", "The lowest plasmon is taken as the first energy at which ε₁ rises through zero with an ε₂ under 2, or under 5 if that zero is sharp. The strongest peak of energy loss can lie far higher. Over 8 eV ε₁ often grazes zero, so the plasmon can be many eV wide, and another zero could have counted. Its energy hasn't been tested against measurement."], "structure": {"cell": {"a": 5.747, "c": 5.85}, "sites": [["Ni", "2a", 0, 0, 0], ["Cu", "4c", 0, 0.5, 0], ["Al", "8f", 0.25, 0.25, 0.25]], "relaxed_in": "r²SCAN", "starting_structure": "a calculated one from the Alexandria database"}, "values": {"unscreened_plasma_energy_of_free_electrons_eV": 6.59, "least_unscreened_plasma_energy_over_polarisations_eV": 6.51, "polarisation_of_plasmon_and_onset": "none, as they are those of the mean ε", "lowest_plasmon_eV": 16.49, "interband_onset_eV": null, "reflectance_percent": {"450 nm": 63, "550 nm": 64, "633 nm": 58, "650 nm": 57}, "permittivity_at_633_nm": {"ε1": 5.0, "ε2": 31}, "interband_ε2": {"0.5 eV": 23, "0.75 eV": 9.3, "1 eV": 17, "1.25 eV": 15, "1.5 eV": 15, "2 eV": 31, "3 eV": 15, "5 eV": 7.5}, "colour_CIELAB": {"L*": 83, "a*": -3, "b*": 0, "C*": 3}, "sunlight_absorbed_by_an_opaque_piece_percent": 36, "daylight_through_a_10_nm_film_percent": 14, "width_of_hyperbolic_range_eV": 0.0, "absorption_of_a_small_sphere_in_water_um2_per_um3": {"400 to 700 nm": 12, "700 to 1350 nm": 6.3}, "mean_interband_ε2_from_800_to_2500_nm": 14}, "ground_state": {"method": "r²SCAN", "program": "dft", "energy_above_hull_meV_per_atom": 93, "magnetic_order": "none"}, "notes_on_the_results": {"notes": ["The free electrons' plasma energy is 6.59 eV (6.5 across c and 6.8 along c). The mean ε₁ first rises through zero at 1.44 eV, but with an ε₂ of 16 that is too damped to count as a plasmon. The lowest zero that is sharp, or has little loss, is the plasmon at 16.49 eV.", "Up to 8 eV, the mean ε₂ of the transitions between bands has a local peak of 32 at 2.1 eV. It is already over 1 at 0.3 eV, the lowest energy that is looked at, so no onset is given. A clear window, in which it stays under 1 just above the plasmon, is looked for only where the plasmon lies under 5 eV.", "Between 0.5 and 5 eV, a small sphere of it in water absorbs with its most prominent peak at 1.40 eV, where its cross-section for each volume is 9.8 μm² per μm³ and ε is −2.8 + 13i for the polarisation that absorbs most. By 5 eV that cross-section has risen further, to 70. The sphere's plasmon needs ε₁ near −3.5 and a small ε₂."]}, "run_times": {"this_property": ["r²SCAN single point with independent-particle optics (7 atoms, 9×9×9 k-mesh, 71 bands, k·p interpolation between the k-points): 2.5 min on 4 vCPUs (Intel Xeon)."]}}